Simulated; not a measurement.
{"formula": "AgPu2F8", "space_group": "P-1", "property": "relaxed structure and formation energy", "method": {"name": "r²SCAN+U (U = 1 eV on Pu)", "program": "dft", "known_error": "On 18 oxides and halides of Np and Pu in our tests, each left out of the fit of its elements' energies, it missed measured formation enthalpies by 0.04 eV per atom on average, but, partly against estimated enthalpies, it put some halides 0.05 to 0.27 too low."}, "notes": ["A learned potential took the relaxation's first steps, and DFT finished it. No distortion of lower symmetry was looked for, except any that an order of spins or orbitals brings, so the crystal may be unstable against one.", "The values with spin–orbit coupling rest on a further run, with no atom moved and the spins started along c. All the others leave it out.", "The hull is built from a list of measured and predicted phases of these elements, in the same method. Most of those were relaxed by a learned potential and then loosely by DFT, which in a few left the potential's cell as it was.", "The energies of the metals with a U, and of O₂, F₂ and Cl₂, each have a shift that is fitted to measured formation enthalpies.", "The density takes Pu's mass number as 244.", "The states at the Fermi level are averaged over about 0.1 eV.", "A label such as F1 counts that element's sites, in the structure's order.", "The formation energy is relative to fcc Ag, Pu's fitted energy and F₂'s fitted energy.", "Our list of phases has no other structure of this formula, so none was compared.", "The moments on plutonium are the spins alone, without the orbital moment, which opposes the spin and is usually as large or larger. The real moments on plutonium, and their order, may be quite different, or they may vanish.", "Plutonium has no stable isotope, so this crystal is radioactive.", "The formation energy isn't corrected for spin–orbit coupling.", "r²SCAN+U can choose the wrong magnetic order, or give one to a crystal that really has none."], "caution": "Some of these results are doubtful; see the notes after them.", "structure": {"cell": {"a": 3.978, "b": 5.811, "c": 7.081, "alpha": 66.48, "beta": 74.87, "gamma": 87.47}, "sites": [["Ag", "1a", 0, 0, 0], ["Pu", "2i", 0.3664, 0.3363, 0.3257], ["F", "2i", 0.0715, 0.7519, 0.7944], ["F", "2i", 0.1802, 0.4277, 0.6342], ["F", "2i", 0.3497, 0.9125, 0.3963], ["F", "2i", 0.4631, 0.7016, 0.0358]], "relaxed_in": "r²SCAN+U (U = 1 eV on Pu)", "before_relaxation": {"source": "a calculated one from the Alexandria database", "space_group": "C2/m", "cell": {"a": 11.523, "b": 7.376, "c": 4.098, "beta": 107.97}, "sites": [["Ag", "2a", 0, 0, 0], ["Pu", "4i", 0.3277, 0, 0.5865], ["F", "4i", 0.2232, 0, 0.9903], ["F", "4i", 0.4433, 0, 0.1971], ["F", "8j", 0.1385, 0.202, 0.407]]}}, "values": {"formation_energy_eV_per_atom": -3.525, "energy_above_hull_meV_per_atom": 13, "band_gap_eV": 0.0, "states_at_fermi_level_per_eV_per_atom": 0.88, "unenhanced_sommerfeld_coefficient_mJ_per_K2_per_mol_of_atoms": 2.07, "density_g_per_cm3": 8.59, "volume_Å3_per_atom": 13.14, "magnetic_order": "ferromagnetic", "kind_of_order_is_decided_in_this_method": false, "net_moment_μB_per_formula_unit": 9.0, "band_gap_with_spin_orbit_eV": 0.0, "states_at_fermi_level_with_spin_orbit_per_eV_per_atom": 0.91, "dimensions_of_bonding": 3, "is_polar": false, "nearest_neighbours_Å": {"Pu–F": 2.25, "Ag–F": 2.39}, "neighbours": {"Ag": "8 F at 2.39 to 2.73 Å [distorted AgF₈ cube; 2 more F at 3.16 Å]", "Pu": "10 F (9 at 2.25 to 2.57 and 1 at 3.04 Å) [2 more F at 3.57 to 3.64 Å]", "F1": "2 Pu at 2.28 and 2.29 Å and 1 Ag at 2.39 Å", "F2": "3 Pu (1 at 2.38, 1 at 2.45 and 1 at 2.53 Å) and 1 Ag at 2.73 Å", "F3": "3 Pu (1 at 2.31, 1 at 2.45 and 1 at 3.04 Å, the nearest two 113° apart)", "F4": "2 Pu at 2.25 and 2.57 Å and 2 Ag at 2.46 and 2.71 Å"}, "shortest_distances_of_other_pairs_Å": {"Ag–Pu": 3.95, "Pu–Pu": 3.98, "Ag–Ag": 3.98}, "lowest_mixture_of_other_formulas": [{"formula": "PuF4", "space_group": "C2/c", "share_of_atoms": 0.682, "formation_energy_eV_per_atom": -3.89, "structure_is_from": "the Materials Project"}, {"formula": "PuF3", "space_group": "P6_3cm", "share_of_atoms": 0.182, "formation_energy_eV_per_atom": -4.229, "structure_is_by_analogy": true}, {"formula": "Ag2F", "space_group": "P-3m1", "share_of_atoms": 0.136, "formation_energy_eV_per_atom": -0.854, "structure_is_from": "the Materials Project"}], "energy_above_that_mixture_meV_per_atom": 13}, "notes_on_the_results": {"notes": ["The crystal's relaxation moved far from the starting structure.", "The crystal's relaxation began in space group C2/m with 11 atoms in the primitive cell, and didn't keep that symmetry.", "Through its 8 F, Ag shares edges with 2 Ag and 8 Pu, and corners with 2 Pu. Through its 10 F, Pu shares faces with 2 Pu, edges with 4 Ag and 5 Pu, and a corner with 1 Ag.", "The magnetic order is undecided, since the lowest states are too close to rank with confidence.", "Occupations of the f shells' natural orbitals, out of 1 for each spin, with U = 1 eV on Pu: Pu, majority 0.99 × 4, 0.53, 0.08, 0.06 and minority 0.06, 0.05, 0.03 × 2, 0.02 × 3. These 5f orbitals are found without spin–orbit coupling, which would mix them, so the real states are combinations of them.", "The electrons with a U may settle in several states, and this is the lowest that a search found in this cell. The orbitals with a U have less symmetry than the starting structure, and the atoms were free to follow. An order of f orbitals can distort a crystal far more here than it really does.", "Any gap is under 0.05 eV. Its Fermi level lies less than 0.1 eV above a gap of about 1.0 eV, with 1 electron between them for every 11 atoms, and less than 0.1 eV below a gap of about 0.7 eV, with 1 hole between them for every 11 atoms.", "The crystal comes out as a metal with its U, which suits insulators: a U favours moments, and an order of charges or orbitals that would open a gap can be missed."]}, "run_times": {"relaxation_and_ground_state": ["The learned potential PET-OMat, first guess at the structure, which DFT may not use (11 atoms): 9 s on 4 vCPUs (Intel Xeon).", "r²SCAN+U single point, 6 runs (11 atoms, spin-polarised): from 24 s (45 k-points, light settings) to 86 s (60 k-points) on 4 vCPUs (Intel Xeon), summing to 5.4 min.", "r²SCAN+U single point, 28 runs (spin-polarised): from 28 s (11 atoms, 210 k-points, light settings) to 4.8 min (11 atoms, 728 k-points) on 16 vCPUs, summing to 44 min.", "r²SCAN+U search for the lowest filling of the orbitals, 3 runs (11 atoms, spin-polarised, light settings): from 29 s (20 k-points) to 1.9 min (24 k-points) on 4 vCPUs (Intel Xeon), summing to 3.9 min.", "r²SCAN+U relaxation, 3 runs (11 atoms, spin-polarised): from 3.1 min (300 k-points, 2 steps) to 13 min (288 k-points, 20 steps) on 16 vCPUs (Intel Xeon), summing to 22 min.", "r²SCAN+U single point with band energies, 3 runs (11 atoms, 728 k-points, spin-polarised): from 2.4 min (bands at 395 k-points) to 4.3 min (bands at 53 k-points) on 16 vCPUs (Intel Xeon), summing to 9.2 min.", "r²SCAN+U single point with density of states (11 atoms, 144 k-points, 1,152-point k-mesh for the density of states, spin-polarised): 24 s on 16 vCPUs (AMD EPYC).", "r²SCAN+U+SOC single point with density of states (11 atoms, 144 k-points, 1,152-point k-mesh for the density of states): 3.8 min on 16 vCPUs (AMD EPYC).", "Together these used 22 vCPU-hours."]}}